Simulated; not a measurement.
{"formula": "HgIn4P4S", "space_group": "R3m", "property": "point defect", "of": {"defect": "O on P's site", "site": ["P", "3a", 0, 0, 0.0481]}, "method": {"name": "r²SCAN+rVV10 supercell at one k-point, searched from several starting structures in PBEsol, corrected for its size, and set against HSE06's band edges", "program": "VASP 6.6.1, with our DFT code for the band edges and the permittivity, and pydefect 0.10.1 for the correction"}, "notes": ["Charges from +1 to −1 were calculated, in a supercell of 70 atoms whose images lie 11.0 Å apart. There, at one mean-value k-point, away from Γ, VASP relaxed 13 defect structures with PBEsol, and then, with r²SCAN+rVV10, the best at each charge that the defect held. A relaxation stops, often at its first step in the second functional, once it is predicted to gain under 4 meV more in the first or 8 meV in the second, and that gain is counted. One that runs out of steps may have up to 50 meV left. The size correction (after Kumagai and Oba) uses a static permittivity of 13.1 to 15.1 by axis. Of three sites it is on the one that is lowest at a charge of +1, by 0.03 and 0.12 eV in PBEsol. Its other charges were started only there, and on another site its levels may differ. Of the four sites that P has, only three were calculated.", "O₂ is taken as no richer than at 1000 K and 1 bar, and all else is at 0 K.", "Only the nearest neighbours are listed, so longer bonds may be left out.", "The remaining notes are on the crystal's structure and ground state.", "Without spin–orbit coupling, a narrow gap in r²SCAN+rVV10 of a compound of Sb, Te, Hg or Tl can be too wide as well as too narrow."], "caution": "Some of these results are doubtful; see the notes after them.", "structure": {"cell": {"a": 4.158, "c": 51.099}, "sites": [["Hg", "3a", 0, 0, 0], ["In", "3a", 0, 0, 0.1974], ["In", "3a", 0, 0, 0.3976], ["In", "3a", 0, 0, 0.5969], ["In", "3a", 0, 0, 0.7975], ["P", "3a", 0, 0, 0.0481], ["P", "3a", 0, 0, 0.2474], ["P", "3a", 0, 0, 0.4477], ["P", "3a", 0, 0, 0.8475], ["S", "3a", 0, 0, 0.6455]], "relaxed_in": "r²SCAN+rVV10", "starting_structure": "a calculated one, made by putting other elements into a structure from the Materials Project or the Crystallography Open Database and relaxing it with the learned potential PET-OMat"}, "values": {"host_band_gap_eV": 1.17, "stable_charges": [1, -1], "transition_levels": [{"charges": "+1/-1", "above_valence_band_eV": 1.04, "below_conduction_band_eV": 0.13}], "formation_energy_with_fermi_level_at_valence_band_top_eV": {"+1": 1.26, "-1": 3.33}, "formation_energy_with_fermi_level_in_mid_gap_eV": 1.84, "growth_for_these_energies": {"favours_the_defect": "most", "chemical_potentials_from_elements_at_0_K_eV": {"O": -3.28, "P": 0.0}, "in_equilibrium_with": ["the phases into which the crystal would decompose, in its place", "elemental P", "solid InP from the Materials Project", "solid InPO₄ from the Materials Project"]}}, "ground_state": {"method": "r²SCAN+rVV10", "program": "our DFT code", "energy_above_hull_meV_per_atom": 26, "magnetic_order": "none"}, "notes_on_the_results": {"notes": ["Aligned by the mean electrostatic potential, HSE06's valence-band top lies 0.24 eV below r²SCAN+rVV10's, and its conduction-band bottom 0.16 eV above r²SCAN+rVV10's, whose gap is 0.77 eV with the supercell's settings. These values leave out spin–orbit coupling, which narrows the ground state's gap by 0.04 eV. Unless it is said below, a deep level stays put while those edges move, so its depth changes by that edge's shift.", "The level (+1/−1) takes more than one electron at once (negative U), and there the charge 0 lies 0.12 eV higher with its electron self-trapped (and its self-interaction taken out).", "At a charge of +1, it has 3 In at 2.19 Å, where P had 1 Hg at 2.46 Å and 3 In at 2.54 Å (of which 1 Hg is now 3.60 Å away), and lies 0.4 Å off the site, and one Hg atom has moved 0.7 Å away from the defect's site. At a charge of −1, it has 3 In at 2.14 to 2.19 Å, where P had 1 Hg at 2.46 Å and 3 In at 2.54 Å (of which 1 Hg is now 2.98 Å away), and lies 1.1 Å off the site.", "These energies put the crystal 26 meV per atom above its competing phases of other formulas, which is within the functional's error, so it is taken as level with them, which narrows the chemical potentials' range or fixes them.", "These further numbers aren't settled. The distortion that traps the electron costs 0.69 eV, so that its light would peak at 0.47 eV.", "With the Fermi level at the valence-band top, the formation energy is 2.41 eV at a charge of 0. By these runs that charge is never stable."], "on_the_method": {"known_error": "Twenty donors' levels were 0.15 eV from measured ones on average, but the seven deeper than 0.1 eV were 0.4 off and the worst 1.4; formation energies were 0.5 eV off for Schottky and Frenkel pairs, nearly all in halides, and a like calculation of neutral oxygen vacancies was 0.8 eV off."}}, "run_times": {"this_property": ["Our DFT code, r²SCAN single point, 2 runs (10 atoms): 12 s (49 k-points) and 19 s (196 k-points) on 4 vCPUs (AMD EPYC).", "Our DFT code, r²SCAN single point with band energies, 2 runs (10 atoms, 121 k-points): 11 s (bands at 3 k-points) and 28 s (bands at 72 k-points) on 4 vCPUs (AMD EPYC).", "Our DFT code, HSE06 single point with band energies (10 atoms, 100 k-points, bands at 1 k-point): 29 min on 16 vCPUs (AMD EPYC).", "Our DFT code, r²SCAN single point with band energies (10 atoms, 100 k-points, bands at 4 k-points): 9 s on 4 vCPUs (AMD EPYC).", "Our DFT code, r²SCAN DFPT Γ-point phonons, permittivity and Born charges with their ground state (10 atoms, 121 k-points, 800-point k-mesh for the density and further k-points of its own for the field's response): 1.8 min on 16 vCPUs (AMD EPYC).", "pydefect, finite-size charge corrections, 15 runs: 2 to 9 s each on 4 vCPUs (Intel Xeon), summing to 51 s.", "Its runs, timed or not, include those on the perfect crystal, and any on an element, but not those behind its hull of competing phases."]}}